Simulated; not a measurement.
{"formula": "FeSnIrO6", "space_group": "P-31c", "property": "band gap", "method": {"name": "HSE06, without phonons or spin–orbit coupling", "program": "dft", "known_error": "In our tests on 44 magnetic insulators of 3d metals, HSE06 missed the measured gap, mostly an edge of absorption, by 0.7 eV on average, and was usually too wide."}, "notes": ["The least direct gap is taken within one spin.", "HSE06's band edges were sought on its k-mesh, at points where the ground state's bands lie at or near their edges, and where its own levels pointed to a narrower gap. So a place that symmetry doesn't fix is usually taken from those bands, and is only rough.", "HSE06 with spin–orbit coupling isn't set up here for magnets.", "Spin–orbit coupling, which is left out, may change this gap.", "An atomic sphere holds only a third to three quarters of a 4d or 5d ion's spin.", "Coordinates of k are in the reciprocal axes of the conventional cell.", "The remaining notes are on the crystal's structure and ground state.", "The magnetic orders were compared without spin–orbit coupling, which is strong on Ir, and can change which is lowest.", "r²SCAN+U can choose the wrong magnetic order, or give one to a crystal that really has none."], "caution": "Some of these results are doubtful; see the notes after them.", "values": {"band_gap_eV": 0.85, "gap_type": "indirect, but nearly direct", "valence_top_at": "near k = (0.11, 0.11, 0.44)", "conduction_bottom_at": "Γ", "least_direct_gap_eV": 0.88, "least_direct_gap_at": "Γ", "band_gap_with_spin_orbit_eV": null, "sizes_of_the_largest_moments_within_atomic_spheres_μB": {"Fe": 4.1, "Ir": 0.85}}, "structure": {"cell": {"a": 5.165, "c": 8.601}, "sites": [["Fe", "2b", 0, 0, 0], ["Sn", "2c", "1/3", "2/3", 0.25], ["Ir", "2d", "2/3", "1/3", 0.25], ["O", "12i", 0.0148, 0.3459, 0.6266]], "relaxed_in": "r²SCAN+U (U = 2.5 eV on Fe)", "starting_structure": "a calculated one from the Alexandria database"}, "ground_state": {"method": "r²SCAN+U", "program": "dft", "energy_above_hull_meV_per_atom": 151, "band_gap_eV": 0.0, "band_gap_with_spin_orbit_eV": 0.0, "magnetic_order": "ferrimagnetic"}, "notes_on_the_results": {"notes": ["Both edges belong to the majority spin.", "HSE06's state is the lower of two that were found with the d or f orbitals filled differently, by 17 meV per atom.", "HSE06 can hold up moments and open a false gap in a compound of a 4d or 5d metal that is really a metal, as many ruthenates and molybdates are.", "The structure was relaxed as a metal's, since r²SCAN+U leaves it no gap.", "The remaining notes are on the crystal's structure and ground state.", "The Ir ions lie on a symmetry axis and, by a rough count from the net moment, may have their d level partly filled, and no run started from a Jahn–Teller distortion that alternates from ion to ion. So r²SCAN+U could have missed a gap that needs such a distortion, or an order of the orbitals or charges.", "The crystal comes out as a metal with its U, which suits insulators: a U favours moments, and an order of charges or orbitals that would open a gap can be missed.", "Spin–orbit coupling takes the ground state's density of states at the Fermi level from 0.25 to 0.15 per eV per atom."]}, "run_times": {"this_property": ["HSE06 single point with band energies, 3 runs (18 atoms, 81 k-points, spin-polarised): from 9.5 min to 15 min (both of those: bands at 14 k-points) on 16 vCPUs (AMD EPYC), summing to 37 min.", "PBEsol+U single point, 6 runs (18 atoms, 18 k-points, spin-polarised): 7 to 37 s each on 4 vCPUs (AMD EPYC), summing to 1.9 min.", "PBEsol+U search for the lowest filling of the orbitals (18 atoms, 18 k-points, spin-polarised, light settings): 2.9 min on 4 vCPUs (AMD EPYC).", "Together these used 10 vCPU-hours."]}}